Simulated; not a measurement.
{"material": "amorphous Ca₀.₆Er₀.₄O₁.₀₃N₀.₁₁ on 4H-SiC", "family": "amorphous insulators on GaN and silicon carbide", "design": {"channel": "4H-SiC", "host": "Ca", "guest": "Er", "share": 0.4, "nitrogen": 0.1}, "what": "one cell of amorphous Ca₀.₆Er₀.₄O₁.₀₃N₀.₁₁", "formula": "Ca30Er20N6O51", "method": "Quenched from the melt with the learned potential PET-MAD, which also gave the vibrations, and relaxed with its cell in r²SCAN (our DFT code). The gap with vibrations is from one snapshot, so its difference from the gap at rest is noisy. A gap is at Γ. It passes over one filled level for every 20 anions, and up to as many empty ones that are spread over fewer than ten atoms. The optical permittivity is from r²SCAN in VASP.", "check_against_measurements": {"summary": "Barriers for holes were compared with 18 photoemission values from three groups, mostly of simple oxides on GaN. A change of insulator within one group's values was 0.63 eV off, against 1.03 eV for predicting no change, but among the metal oxides alone it was hardly better than predicting no change. Barriers for electrons failed the same check (1.6 eV off, no better than no change), and oxynitrides, the interface's own dipole and the other properties are unchecked.", "properties": {"barrier for holes": {"bar": "missed, with an error in a change of 0.63 eV, where 0.5 was allowed and predicting no change gives 1.03", "least_change_taken_as_resolved": "0.65 eV"}}, "failed": {"barrier for electrons": "an error in a change of 1.63 eV, against a bar of 0.50 and 1.60 for predicting no change"}}, "known_limit": "Against 12 measured cases on GaN and SiC, ten of this method's conduction edges were within about 0.8 eV, as often high as low. MgO's was about 3 eV too low, and that of an oxide of Al and Ti 1.5 eV too high. So a change in the barrier for electrons between insulators was no better than predicting none. Where our DFT code holds a lanthanide's 4f shell in the core, it uses pslibrary's PAW files with an added f projector. That projector was set by agreement with VASP, so a repeat in VASP isn't wholly independent.", "caveats": ["The learned potential treated Er as Y. DFT has Er with its 4f shell in the core, so the edges leave out any 4f levels.", "By our own rule, a cell is partly crystallised if its cations' strongest Bragg peak is over half a perfect crystal's. Glassy ones have 0.15 to 0.4 of it, and some lie between.", "The hybrid's gaps of these glasses can miss those of real films by about 2 eV either way. Silica's is 9.9 eV against a measured 8.9 (Afanas'ev and Stesmans, 2000), and MgO's barriers on GaN are 2.3 eV for holes and 0.1 for electrons, against a measured 1.2 and 2.8 (Supardan and colleagues, 2019)."], "quench_ps": 13.8, "partly_crystallised": false, "density_g_cm3": 5.526, "optical_permittivity_zz": 3.788, "gap_ev": {"r2scan": 2.68, "hse06": 3.437, "dielectric_dependent_pbe0": 4.254, "dielectric_dependent_pbe0_with_vibrations": 3.768}, "cations": {"Ca": {"anions_around": 5.333, "median_bond_angstrom": 2.361}, "Er": {"anions_around": 5.7, "median_bond_angstrom": 2.274}}, "largest_force_left_ev_angstrom": 0.04, "structure_from_learned_potential": {"lattice_angstrom": [[11.868, 0.0, 0.0], [0.0, 11.868, 0.0], [0.0, 0.0, 11.868]], "sites_fractional": [["Ca", 0.1183, 0.1017, 0.7749], ["Ca", 0.2417, 0.3758, 0.9756], ["Ca", 0.5095, 0.6713, 0.0867], ["Er", 0.6883, 0.2912, 0.6382], ["O", 0.0803, 0.4893, 0.6178], ["Er", 0.087, 0.845, 0.635], ["Er", 0.9322, 0.4716, 0.0798], ["Ca", 0.5203, 0.9729, 0.288], ["O", 0.6149, 0.5846, 0.9557], ["Er", 0.5796, 0.954, 0.0315], ["Er", 0.9393, 0.3846, 0.5485], ["Er", 0.1458, 0.1875, 0.4972], ["O", 0.0496, 0.3372, 0.4045], ["Er", 0.8125, 0.0027, 0.8632], ["N", 0.9634, 0.9599, 0.7317], ["O", 0.2775, 0.4749, 0.8108], ["O", 0.424, 0.043, 0.1327], ["O", 0.0836, 0.9442, 0.0942], ["O", 0.0207, 0.2273, 0.6439], ["Ca", 0.2826, 0.904, 0.087], ["Er", 0.3502, 0.9715, 0.5018], ["Ca", 0.9541, 0.5978, 0.7153], ["O", 0.5716, 0.3519, 0.4981], ["N", 0.4601, 0.1158, 0.4208], ["O", 0.9623, 0.7317, 0.5751], ["Er", 0.056, 0.1243, 0.0718], ["Ca", 0.1789, 0.3457, 0.7106], ["Ca", 0.1358, 0.3324, 0.2278], ["O", 0.4424, 0.8283, 0.3957], ["Ca", 0.5848, 0.7228, 0.335], ["Ca", 0.9506, 0.6622, 0.4016], ["O", 0.7407, 0.3336, 0.9824], ["O", 0.8389, 0.5203, 0.4698], ["O", 0.2272, 0.221, 0.1009], ["O", 0.4416, 0.3023, 0.947], ["O", 0.5424, 0.5572, 0.2449], ["Ca", 0.7516, 0.4877, 0.8592], ["O", 0.1837, 0.8853, 0.4837], ["O", 0.374, 0.5578, 0.0131], ["Ca", 0.4639, 0.7186, 0.5761], ["Ca", 0.4517, 0.4845, 0.4075], ["Er", 0.0706, 0.7632, 0.1725], ["O", 0.4879, 0.0643, 0.8966], ["O", 0.2673, 0.3324, 0.5373], ["Ca", 0.3681, 0.9866, 0.7745], ["Ca", 0.9139, 0.2318, 0.3279], ["O", 0.9601, 0.6843, 0.0414], ["Ca", 0.1048, 0.9793, 0.3177], ["O", 0.324, 0.6012, 0.5004], ["N", 0.4595, 0.9022, 0.6343], ["Ca", 0.082, 0.8646, 0.9162], ["O", 0.2295, 0.0117, 0.9135], ["O", 0.7331, 0.8494, 0.9702], ["O", 0.468, 0.6471, 0.7597], ["O", 0.222, 0.8475, 0.2457], ["Er", 0.8329, 0.9726, 0.3274], ["Ca", 0.6947, 0.5414, 0.6069], ["O", 0.786, 0.5558, 0.1662], ["Er", 0.788, 0.1888, 0.1073], ["O", 0.9608, 0.298, 0.1427], ["N", 0.8963, 0.8057, 0.2664], ["Er", 0.4632, 0.4851, 0.8597], ["Er", 0.8902, 0.0904, 0.5976], ["Ca", 0.8114, 0.8206, 0.6349], ["O", 0.1263, 0.262, 0.8735], ["Ca", 0.1021, 0.6009, 0.9349], ["Ca", 0.9296, 0.2891, 0.8418], ["N", 0.146, 0.7292, 0.7749], ["Er", 0.4173, 0.2306, 0.5664], ["Er", 0.5963, 0.2166, 0.8737], ["O", 0.6891, 0.0637, 0.2512], ["O", 0.1222, 0.4784, 0.0874], ["Ca", 0.6395, 0.2068, 0.3748], ["O", 0.1214, 0.6288, 0.3085], ["Ca", 0.2663, 0.5621, 0.1713], ["Ca", 0.187, 0.4751, 0.4379], ["O", 0.923, 0.0857, 0.2068], ["Ca", 0.2628, 0.7444, 0.3871], ["N", 0.2682, 0.1033, 0.6297], ["Ca", 0.3279, 0.7116, 0.8875], ["O", 0.6082, 0.8212, 0.175], ["O", 0.9461, 0.4837, 0.8958], ["O", 0.8271, 0.41, 0.6941], ["O", 0.9784, 0.0687, 0.4378], ["Ca", 0.3507, 0.1986, 0.2661], ["O", 0.6914, 0.0941, 0.9832], ["O", 0.7172, 0.3157, 0.2397], ["Ca", 0.713, 0.4832, 0.3381], ["O", 0.7681, 0.1495, 0.7409], ["O", 0.547, 0.1746, 0.6872], ["O", 0.924, 0.1267, 0.951], ["O", 0.6033, 0.3952, 0.7712], ["Er", 0.3507, 0.1404, 0.99], ["O", 0.1876, 0.1448, 0.3254], ["O", 0.3015, 0.4115, 0.2882], ["Ca", 0.6346, 0.4397, 0.1066], ["O", 0.1998, 0.7385, 0.0286], ["O", 0.7584, 0.6591, 0.739], ["Ca", 0.2401, 0.5915, 0.6699], ["O", 0.8051, 0.2428, 0.4956], ["O", 0.4718, 0.8172, 0.9569], ["O", 0.6906, 0.9033, 0.7526], ["Er", 0.62, 0.7481, 0.838], ["O", 0.591, 0.614, 0.4805], ["Er", 0.796, 0.7411, 0.1162], ["Er", 0.6077, 0.0059, 0.6293], ["O", 0.7567, 0.9697, 0.5126]]}, "structure_after_r2scan": {"lattice_angstrom": [[11.772, 0.11, -0.175], [0.11, 11.754, 0.486], [-0.175, 0.486, 11.854]], "sites_fractional": [["Ca", 0.1035, 0.0998, 0.7796], ["Ca", 0.2354, 0.3858, 0.9765], ["Ca", 0.5106, 0.6677, 0.0693], ["Er", 0.6798, 0.3242, 0.6251], ["O", 0.0892, 0.4979, 0.5999], ["Er", 0.0903, 0.8613, 0.6442], ["Er", 0.9179, 0.4487, 0.0676], ["Ca", 0.5219, 0.9601, 0.2915], ["O", 0.5977, 0.5751, 0.9406], ["Er", 0.5742, 0.9538, 0.0207], ["Er", 0.9484, 0.3889, 0.5401], ["Er", 0.1376, 0.1658, 0.5085], ["O", 0.0528, 0.3299, 0.4069], ["Er", 0.8001, 0.0207, 0.8694], ["N", 0.948, 0.9724, 0.7491], ["O", 0.2663, 0.4814, 0.806], ["O", 0.427, 0.0393, 0.1288], ["O", 0.0889, 0.9598, 0.103], ["O", 0.0174, 0.2299, 0.6459], ["Ca", 0.2802, 0.9071, 0.1004], ["Er", 0.3437, 0.9325, 0.5178], ["Ca", 0.9973, 0.5987, 0.7231], ["O", 0.5612, 0.3268, 0.4732], ["N", 0.4628, 0.0833, 0.4386], ["O", 0.9418, 0.7384, 0.5896], ["Er", 0.0654, 0.1437, 0.0532], ["Ca", 0.1759, 0.3524, 0.7168], ["Ca", 0.1395, 0.3255, 0.2358], ["O", 0.4628, 0.8029, 0.4051], ["Ca", 0.599, 0.7083, 0.3218], ["Ca", 0.9947, 0.671, 0.4227], ["O", 0.7788, 0.3537, 0.9879], ["O", 0.8761, 0.5283, 0.4335], ["O", 0.2341, 0.2213, 0.1047], ["O", 0.4316, 0.2996, 0.9312], ["O", 0.5565, 0.5519, 0.2293], ["Ca", 0.7373, 0.5148, 0.8335], ["O", 0.2144, 0.7893, 0.5357], ["O", 0.3683, 0.5435, 0.012], ["Ca", 0.4991, 0.6793, 0.5708], ["Ca", 0.4706, 0.4759, 0.3862], ["Er", 0.0775, 0.7756, 0.1882], ["O", 0.4699, 0.0662, 0.8845], ["O", 0.2575, 0.2942, 0.5634], ["Ca", 0.3517, 0.9601, 0.79], ["Ca", 0.9137, 0.2326, 0.3276], ["O", 0.9668, 0.7418, 0.0416], ["Ca", 0.0895, 0.9995, 0.2996], ["O", 0.3532, 0.5683, 0.5007], ["N", 0.4683, 0.8779, 0.6522], ["Ca", 0.0588, 0.8787, 0.9272], ["O", 0.2238, 0.0197, 0.9232], ["O", 0.7438, 0.8801, 0.9887], ["O", 0.4328, 0.6481, 0.7536], ["O", 0.2201, 0.8671, 0.2747], ["Er", 0.8351, 0.9671, 0.3444], ["Ca", 0.7757, 0.6066, 0.5651], ["O", 0.7955, 0.5601, 0.1454], ["Er", 0.7926, 0.1798, 0.1054], ["O", 0.9734, 0.2818, 0.1407], ["N", 0.9039, 0.806, 0.2788], ["Er", 0.4547, 0.4841, 0.8555], ["Er", 0.8775, 0.106, 0.6042], ["Ca", 0.8124, 0.8427, 0.6719], ["O", 0.1144, 0.2573, 0.8861], ["Ca", 0.0787, 0.6242, 0.9601], ["Ca", 0.9051, 0.2977, 0.8385], ["N", 0.132, 0.7403, 0.7918], ["Er", 0.4236, 0.2272, 0.5379], ["Er", 0.5758, 0.2134, 0.85], ["O", 0.6886, 0.0508, 0.2612], ["O", 0.1124, 0.4757, 0.0901], ["Ca", 0.6508, 0.1923, 0.3755], ["O", 0.1442, 0.6256, 0.3077], ["Ca", 0.2635, 0.5552, 0.1692], ["Ca", 0.2055, 0.4557, 0.4457], ["O", 0.9183, 0.0801, 0.2222], ["Ca", 0.287, 0.7233, 0.3855], ["N", 0.2165, 0.0201, 0.6296], ["Ca", 0.3071, 0.7005, 0.8976], ["O", 0.5944, 0.8179, 0.1635], ["O", 0.9403, 0.509, 0.8903], ["O", 0.8258, 0.4388, 0.6725], ["O", 0.9755, 0.0633, 0.4546], ["Ca", 0.3511, 0.1824, 0.265], ["O", 0.6743, 0.1123, 0.9824], ["O", 0.7342, 0.3058, 0.2343], ["Ca", 0.7371, 0.4779, 0.3241], ["O", 0.7652, 0.1842, 0.7411], ["O", 0.5425, 0.1799, 0.6701], ["O", 0.9108, 0.1332, 0.9595], ["O", 0.5955, 0.3937, 0.7689], ["Er", 0.3465, 0.1422, 0.9861], ["O", 0.1905, 0.1444, 0.3402], ["O", 0.314, 0.3905, 0.2995], ["Ca", 0.6441, 0.4407, 0.0936], ["O", 0.2108, 0.7331, 0.0617], ["O", 0.7005, 0.6849, 0.7115], ["Ca", 0.2567, 0.6219, 0.6582], ["O", 0.8051, 0.2632, 0.4943], ["O", 0.4575, 0.8236, 0.9393], ["O", 0.6753, 0.9317, 0.7647], ["Er", 0.568, 0.7745, 0.7976], ["O", 0.6241, 0.5786, 0.4659], ["Er", 0.8073, 0.7549, 0.1205], ["Er", 0.5915, 0.0111, 0.6155], ["O", 0.7513, 0.9882, 0.5236]]}, "run_times": ["r²SCAN and HSE06 on the channel's crystal in our DFT code (8 atoms): 8 s on 16 vCPUs (Intel Xeon).", "melt, quench and vibrations of the glass with PET-MAD, 6 runs (107 atoms): 1,813 to 2,863 s each on 4 vCPUs (AMD EPYC).", "r²SCAN relaxation of the glass in our DFT code, 6 runs (107 atoms): 202 to 1,010 s each on 16 vCPUs (Intel Xeon).", "levels of the glass in our DFT code, once with HSE06 and twice with dielectric-dependent PBE0, 6 runs (107 atoms): 439 to 686 s each on 16 vCPUs (AMD EPYC, Intel Xeon).", "melt and quench of the insulator on the channel with PET-MAD, 10 runs (276 atoms): 507 to 1,521 s each on 16 vCPUs (AMD EPYC, Intel Xeon).", "r²SCAN relaxation of the stack in our DFT code, 10 runs (372 atoms): 309 to 930 s each on 16 vCPUs (AMD EPYC, Intel Xeon)."]}